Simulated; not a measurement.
{"formula": "Ba2Zn2O2TeSe", "space_group": "P3m1", "property": "lattice thermal conductivity", "of": {"temperature_K": 300}, "method": {"name": "the phonons' Boltzmann equation with three-phonon, four-phonon and isotope scattering, and wave-like tunnelling between branches, on forces from r²SCAN", "program": "Our DFT code, phono3py 4.13 and FourPhonon 1.3, with our own scripts for the force constants", "known_error": "In our test of r²SCAN near 300 K on 44 crystals that are bonded in three dimensions, it lay typically 13% above single crystals' measured values and 50% above polycrystals', and one in ten was off by a factor of 2."}, "notes": ["Te and Se are ordered here on sites with like surroundings, over which a real sample may mix them at random. The conductivity is the ordered model's. Scattering by disorder is left out, so the disordered alloy's may be several times lower, above all where it mixes unlike masses.", "The conductivity is a mean over directions, for the perfect lattice as it is at 0 K, whether or not that survives to this temperature.", "The force constants were fitted to the forces in 170 randomly displaced supercells, with Born charges found by perturbation theory in our DFT code with r²SCAN.", "The strongest bonds set the cubic forces' share, which says little of a loosely held atom.", "The carriers' medians are weighted by the heat that each mode carries, and that of the free path needn't be the product of the other two. These medians follow whichever modes still carry the heat, so more scattering can raise them.", "Branches are counted from the lowest at each wavevector.", "The phonons' mesh has 1,445 wavevectors, and a listed mode's share of the heat is that of all its equivalent wavevectors together. The modes nearest Γ also stand for the longer waves that the mesh misses, so their shares, and those of the lowest frequencies, depend on the mesh.", "Tunnelling between branches is in the conductivity, and is left out of the shares of the heat and of the medians.", "An element's sites are numbered in the order in which the structure lists them.", "Wavevectors q are in the reciprocal axes of the conventional cell.", "The values leave out spin–orbit coupling.", "The remaining notes are on the crystal's structure and ground state.", "The gap of an oxide of Zn, Cd, In or tetravalent Sn in r²SCAN is often half the real one.", "With spin–orbit coupling a gap in r²SCAN is usually too narrow, so it needn't be nearer the real one than the gap without."], "structure": {"cell": {"a": 4.248, "c": 12.517}, "sites": [["Ba", "1a", 0, 0, 0], ["Ba", "1b", "1/3", "2/3", 0.4819], ["Zn", "1c", "2/3", "1/3", 0.2711], ["Zn", "1c", "2/3", "1/3", 0.7892], ["O", "1c", "2/3", "1/3", 0.4217], ["O", "1c", "2/3", "1/3", 0.9403], ["Te", "1a", 0, 0, 0.7044], ["Se", "1b", "1/3", "2/3", 0.2038]], "relaxed_in": "r²SCAN", "starting_structure": "a calculated one from the Open Quantum Materials Database"}, "values": {"conductivity_W_per_m_K": 2.8, "conductivity_by_axis_W_per_m_K": {"a": 3.4, "b": 3.4, "c": 1.8}, "isotopically_pure_conductivity_W_per_m_K": 2.9, "conductivity_in_100_nm_grains_W_per_m_K": 2.1, "conductivity_by_axis_within_one_100_nm_grain_W_per_m_K": {"a": 2.6, "b": 2.6, "c": 1.2}, "frequency_below_which_heat_is_carried_in_100_nm_grains_cm-1": {"50%": 57, "90%": 135}, "percent_of_heat_by_the_lowest_three_branches_in_100_nm_grains": 47, "lattice_thermal_diffusivity_mm2_per_s": 1.8, "isochoric_heat_capacity_MJ_per_m3_K": 1.56, "heat_carriers": {"median_free_path_nm": 18, "median_speed_km_per_s": 1.8, "median_lifetime_ps": 10, "percent_of_heat_capacity_that_carries_half_the_heat": 2.7}, "frequency_below_which_heat_is_carried_cm-1": {"50%": 46, "90%": 116}, "percent_of_heat_by_frequency_cm-1": {"0 to 50": 55, "50 to 100": 30, "100 to 150": 8, "150 to 200": 1, "200 to 250": 0, "250 to 300": 0, "300 to 350": 4, "over 350": 2}, "percent_of_heat_by_branch": {"1": 21, "2": 19, "3": 18, "4": 6, "5": 7, "6": 5, "7 to 24": 24}, "modes_that_carry_the_most_heat": [{"branch": 3, "at": "q = (1/17, 0, 0)", "equivalent_wavevectors": 6, "frequency_cm-1": 22, "speed_km_per_s": 4.0, "lifetime_ps": 66, "percent_of_heat": 6.0}, {"branch": 1, "at": "q = (1/17, 0, 0)", "equivalent_wavevectors": 6, "frequency_cm-1": 11, "speed_km_per_s": 2.0, "lifetime_ps": 150, "percent_of_heat": 3.3}, {"branch": 2, "at": "q = (1/17, 0, 1/5)", "equivalent_wavevectors": 6, "frequency_cm-1": 16, "speed_km_per_s": 2.1, "lifetime_ps": 76, "percent_of_heat": 1.8}, {"branch": 3, "at": "q = (0, 0, 1/5)", "equivalent_wavevectors": 2, "frequency_cm-1": 20, "speed_km_per_s": 3.6, "lifetime_ps": 61, "percent_of_heat": 1.7}, {"branch": 2, "at": "q = (0, 1/17, 1/5)", "equivalent_wavevectors": 6, "frequency_cm-1": 16, "speed_km_per_s": 2.1, "lifetime_ps": 73, "percent_of_heat": 1.6}, {"branch": 3, "at": "q = (1/17, 0, 1/5)", "equivalent_wavevectors": 6, "frequency_cm-1": 29, "speed_km_per_s": 3.8, "lifetime_ps": 21, "percent_of_heat": 1.6}, {"branch": 2, "at": "q = (1/17, 0, 0)", "equivalent_wavevectors": 6, "frequency_cm-1": 11, "speed_km_per_s": 2.1, "lifetime_ps": 60, "percent_of_heat": 1.5}, {"branch": 3, "at": "q = (0, 1/17, 1/5)", "equivalent_wavevectors": 6, "frequency_cm-1": 28, "speed_km_per_s": 3.7, "lifetime_ps": 20, "percent_of_heat": 1.4}], "heat_capacity_weighted_anharmonic_linewidth_percent_of_frequency": 2.4, "cubic_forces_at_classical_thermal_displacements_percent_of_harmonic": 23, "four_phonon_percent_of_heat_carrying_phonons_scattering": 8, "tunnelling_percent_of_conductivity": 3}, "ground_state": {"method": "r²SCAN", "program": "our DFT code", "energy_above_hull_meV_per_atom": 43, "magnetic_order": "none"}, "repeats": [{"of": "the phonons' Boltzmann equation", "report": ["Lattice thermal conductivity at 300 K: 2.86 W/(m K), as a mean over directions. phono3py solved the phonons' Boltzmann equation with three-phonon and isotope scattering, and FourPhonon's rates of four-phonon scattering. The force constants were fitted to the forces of VASP's r²SCAN in 170 randomly displaced supercells, with Born charges found by perturbation theory in our DFT code with r²SCAN. VASP repeated the displaced supercells, on our DFT code's structure, and its restoring forces differ by 1.0%. The whole fit was made again, to its forces alone.", "It is 3.41 in the plane of a and b, and 1.76 along c.", "The heat capacity is 1.56 MJ/(m³ K). In displacements as large as classical thermal motion's, the cubic forces are 23% of the harmonic ones. The strongest bonds set that figure, which says little of a loosely held atom. Over all the modes, most of which carry little heat, the phonons' widths are on average 2.4% of their frequencies. Four-phonon collisions make 8% of the scattering of those that carry the heat.", "Half of the heat is carried by phonons below 46 cm⁻¹, and nine tenths below 116, in a spectrum that reaches 587 and whose widest gap runs from 360 to 501. Half is carried by free paths of over 18 nm, in modes that hold 2.7% of the heat capacity. Half is carried by phonons that are faster than 1.8 km/s, and half by those that live longer than 10 ps. These medians follow whichever modes still carry the heat, so more scattering can raise them.", "It would be 11% higher without four-phonon scattering, 1% higher with one isotope of each element, and 4% lower by relaxation times, which treat every collision as resisting the flow. Tunnelling between modes gives 3% of it, or 0.08 W/(m K), which is left out of the shares of the heat above. Our own correction for the longest sound waves, which phono3py's mesh samples poorly, gives 9% of it. In grains of 100 nm, whose walls scatter every phonon, it is 2.11 W/(m K), or 74% as much. That includes 0.08 W/(m K) of tunnelling, which was calculated again with the walls' scattering added to the modes' widths.", "Any Born charges are our DFT code's, and the same programs solved the Boltzmann equation for both."], "run_times": {"this_calculation": ["phono3py and FourPhonon, phonon Boltzmann transport with three-phonon scattering and randomly sampled four-phonon processes, after a fit of force constants to given forces (8 atoms, 1,445 three-phonon q-points): 6.9 min on 16 vCPUs (AMD EPYC)."]}}], "notes_on_the_results": {"notes": ["The conductivity would be 11% higher without four-phonon scattering, and 4% lower in the relaxation-time approximation.", "Our own correction for the longest sound waves, which phono3py's mesh samples poorly, gives 9% of the conductivity.", "The grains' walls are taken to scatter every phonon. The conductivity in grains includes 0.08 W/(m K) of tunnelling, which was calculated again with the walls' scattering added to the modes' widths. The values by axis within one grain include tunnelling.", "By the fitted force constants, the lowest optical mode at Γ is 42 cm⁻¹, moving the atoms mostly perpendicular to c, with 44% of its kinetic energy on Ba (27% on Ba2 and 16% on Ba1), 24% on Zn (13% on Zn1 and 11% on Zn2), 17% on Te and 11% on Se; and the lowest mode of the waves that double the cell, at A, is 26 cm⁻¹, moving the atoms mostly perpendicular to c, with 40% of its kinetic energy on Ba (40% on Ba1), 31% on Te and 21% on Zn (18% on Zn2). Under 40 cm⁻¹ the fit can be off by tens of cm⁻¹, and can hide a weak instability. A mode can be low because its atoms are heavy, so these shares needn't show which atom is held most loosely.", "A separate calculation of its harmonic spectrum, by frozen waves, found no imaginary mode at its own wavevectors."]}, "run_times": {"this_property": ["Our DFT code, r²SCAN single point, 126 runs: from 6 s (40 atoms, 8 k-points) to 37 s (40 atoms, 24 k-points) on 16 vCPUs, summing to 24 min.", "Our DFT code, r²SCAN single point, 48 runs: from 16 s (32 atoms, 2×2×2 k-mesh) to 29 s (24 atoms, 16 k-points) on 4 vCPUs (AMD EPYC), summing to 18 min.", "Our DFT code, r²SCAN DFPT permittivity and Born charges with their ground state (8 atoms, 144 k-points, further k-points of its own for the field's response): 22 s on 16 vCPUs (AMD EPYC).", "phono3py and FourPhonon, phonon Boltzmann transport with three-phonon scattering and randomly sampled four-phonon processes, after a fit of force constants to given forces (8 atoms, 1,445 three-phonon q-points): 4.8 min on 16 vCPUs (Intel Xeon)."]}}